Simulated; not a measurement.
{"formula": "Y2Zr4Al3N3", "space_group": "C2/c", "property": "plasma frequency and Fermi velocity", "method": {"name": "r²SCAN", "program": "The DFT code and BoltzTraP2 26.3.1", "known_error": "In our tests on 28 metals, its plasma frequencies missed the measured ones by 13% in the median and were mostly too high, most of all in the magnets Fe and FeSn, at 1.7 and 2.6 times the measured."}, "notes": ["BoltzTraP2 interpolated the bands from 3383 irreducible k-points. The sums over the Fermi surface are at 300 K, without spin–orbit coupling. The plasma frequency is Drude's, unscreened. All electrons are taken to have one mean free path λ, which isn't calculated. Correlations that make electrons heavier are left out."], "values": {"plasma_frequency_eV": 2.48, "rms_fermi_velocity_1e5_m_per_s": 3.35, "resistivity_times_mean_free_path_1e-16_ohm_m2": 30.0, "lowest_plasma_frequency_eV": 1.71, "highest_plasma_frequency_eV": 2.95, "resistivity_times_mean_free_path_along_best_axis_1e-16_ohm_m2": 22.8, "resistivity_times_mean_free_path_along_worst_axis_1e-16_ohm_m2": 49.5}, "structure": {"cell": {"a": 9.97, "b": 5.755, "c": 14.889, "beta": 103.06}, "sites": [["Y", "8f", 0.0455, 0.0813, 0.8941], ["Zr", "8f", 0.1101, 0.4105, 0.0811], ["Zr", "8f", 0.226, 0.419, 0.419], ["Al", "4e", 0, 0.4332, 0.25], ["Al", "8f", 0.2419, 0.1572, 0.2506], ["N", "4c", 0.25, 0.25, 0], ["N", "8f", 0.0837, 0.2509, 0.5]], "relaxed_in": "r²SCAN", "starting_structure": "a calculated one from the Open Quantum Materials Database"}, "ground_state": {"method": "r²SCAN", "program": "dft", "energy_above_hull_meV_per_atom": 31, "magnetic_order": "none"}, "notes_on_the_results": {"notes": ["The plasma frequency is 2.95 eV at 8° from a, 2.62 along b and 1.71 at 8° from the normal to the ab plane, with a root mean square of 2.48. On their own k-mesh, these sums have 0.36 states per eV and atom at the Fermi level.", "The resistivity times λ is 22.8 × 10⁻¹⁶ Ω m² at 11° from a, 27.7 along b and 49.5 at 11° from the normal to the ab plane, with a harmonic mean of 30.0."]}, "run_times": {"this_property": ["r²SCAN single point with band energies, 12 runs (24 atoms, 120 k-points): from 11 s (bands at 57 k-points) to 3.3 min (bands at 1,116 k-points) on 16 vCPUs, summing to 16 min.", "BoltzTraP2, band interpolation and Boltzmann transport, 4 runs (24 atoms): from 2 s (8 bands, 57 irreducible k-points) to 6 s (9 bands, 1,116 irreducible k-points) on 4 vCPUs (Intel Xeon), summing to 13 s.", "BoltzTraP2, band interpolation and Boltzmann transport (24 atoms, 9 bands, 3,383 irreducible k-points): 38 s on 32 vCPUs (AMD EPYC).", "Together these used 4.7 vCPU-hours."]}}